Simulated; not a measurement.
{"formula": "CdSiP2", "space_group": "I-42d", "property": "point defect", "of": {"defect": "interstitial Si"}, "method": {"name": "HSE06 supercell at one k-point, with the atoms relaxed from where r²SCAN left them after a search in PBEsol, and corrected for its size, with r²SCAN's changes of energy in a larger supercell of 96 atoms", "program": "VASP 6.6.1, with our DFT code for the band gap and the permittivities, and pydefect 0.10.1 for the correction", "known_error": "This sort of defect wasn't checked systematically, but donors' levels deeper than 0.1 eV were 0.3 eV from measured ones on average, and anion vacancies' 0.5 eV; those tests had no larger supercell and no relaxation in the hybrid."}, "notes": ["Charges from +4 to 0 were calculated, in a supercell of 48 atoms whose images lie 10.4 Å apart. There, at one mean-value k-point, away from Γ, VASP relaxed 27 defect structures with PBEsol, and then, with r²SCAN, the best at each charge that the defect held. A relaxation stops, often at its first step in the second functional, once it is predicted to gain under 4 meV more in the first or 8 meV in the second, and that gain is counted. One that runs out of steps may have up to 50 meV left. The size correction (after Kumagai and Oba) uses a static permittivity of 11.8 to 12.3 by axis.", "Each charge's spin was chosen in PBEsol, at a k-point that splits degenerate levels, so a higher one may be the true one. Only its likeliest places were calculated, so a lower one may have been missed. Only the nearest neighbours are listed, so longer bonds may be left out.", "The remaining notes are on the crystal's structure and ground state.", "The gap in r²SCAN is typically 20 to 30% too narrow, by our tests."], "caution": "Some of these results are doubtful; see the notes after them.", "structure": {"cell": {"a": 5.694, "c": 10.482}, "sites": [["Cd", "4a", 0, 0, 0], ["Si", "4b", 0, 0, 0.5], ["P", "8d", 0.2962, 0.25, 0.125]], "relaxed_in": "r²SCAN", "starting_structure": "a calculated one from the Open Quantum Materials Database"}, "values": {"host_band_gap_eV": 2.01, "stable_charges": [4, 3, 2, 0], "further_charges_may_be_stable": true, "transition_levels": [{"charges": "+4/+3", "above_valence_band_eV": 0.09, "below_conduction_band_eV": 1.92}, {"charges": "+3/+2", "above_valence_band_eV": 0.28, "below_conduction_band_eV": 1.73}, {"charges": "+2/0", "above_valence_band_eV": 1.05, "below_conduction_band_eV": 0.96}]}, "ground_state": {"method": "r²SCAN", "program": "our DFT code", "energy_above_hull_meV_per_atom": 0, "magnetic_order": "none"}, "notes_on_the_results": {"notes": ["VASP then relaxed the perfect cell and five of the defect's structures in HSE06, on the same lattice. The perfect cell's atoms moved by up to 0.01 Å, which gained 0.00 eV, and the defect's structures were given the same moves beforehand. The valence-band top is the perfect cell's highest level, moved by r²SCAN's step from its k-point to the true top, and the gap of 2.0 eV is HSE06's by our DFT code.", "With r²SCAN, VASP also relaxed the states that are stable or nearly so in a larger supercell, of 96 atoms whose images lie 13.2 Å apart, and corrected them likewise. That changed their energies by −0.09 eV at +4, −0.02 eV at +3, +0.02 eV at +2, +0.07 eV at +1 and +0.22 eV at 0. HSE06 wasn't run in that cell, and its energies at those charges are given the same changes.", "As the Fermi level rises through the gap, the defect's charge goes from +4 to +3, then +2, then 0. (+4/+3) lies 0.09 eV above the valence-band top and 1.92 eV below the conduction-band bottom. (+3/+2) lies 0.28 eV above the valence-band top and 1.73 eV below the conduction-band bottom. (+2/0) lies 1.05 eV above the valence-band top and 0.96 eV below the conduction-band bottom. It takes more than one electron at once (negative U), and there the charge +1 lies 0.33 eV higher. No negative state was found to be stable in the gap.", "Counting from the valence-band top, the study from r²SCAN's energies, in the same gap, has (+4/+3) at 0.06 eV; (+3/+2) at 0.32 eV; (+2/0) at 1.05 eV.", "At a charge of +2, it has 4 P at 2.35 to 2.49 Å. At a charge of +3, with one unpaired electron and 45% of the atoms' spin on one Si and two P, it has 4 P at 2.29 to 2.43 Å. At a charge of 0, it has 2 P at 2.18 to 2.50 Å and 1 Si at 2.22 Å, and one P atom has moved 0.7 Å away from it. At a charge of +4, it has 4 P at 2.26 to 2.36 Å.", "The defect's own relaxation in HSE06 gained 0.02 eV at +4, 0.01 eV at +3, 0.01 eV at +2, 0.01 eV at +1 and 0.01 eV at 0.", "The following capture's numbers are only for information, and aren't settled, since one of its two states isn't counted as stable. At a charge of +1 the defect can capture an electron from the conduction-band bottom, which frees 1.28 eV. The atoms then rearrange, by 18.0 amu^½ Å in mass-weighted distance, and give 1.21 eV to phonons, so the emission peaks at 0.07 eV. Of that relaxation, 0.04 eV is the correction for the cell's size, mostly for the ions' polarisation beyond it. The motion and its forces are only those within the cell. An atom moves by 1.5 Å or more, so that distance is too long if a like site lies nearer. By the forces that set off that motion, the phonons' mean energy is 11 meV, and so the Huang–Rhys factor is 106. That makes the band 0.28 eV wide at half its height in the cold, and 0.59 eV at 300 K. The two states' parabolas cross 0.00 eV up, which is the classical barrier to capture without light. Any error in HSE06's gap passes into these energies. This capture is at the level (+1/0), 0.73 eV above the valence-band top and 1.28 eV below the conduction-band bottom. That isn't among the levels above, since the state at a charge of +1 misses being stable by 0.33 eV where it comes nearest. In that state, with one unpaired electron and 34% of the atoms' spin on one Si, it has 4 P at 2.30 to 2.61 Å and 1 Cd at 2.76 Å.", "No run was made at a negative charge, since the search stops where PBEsol shows no level of the defect's own for more electrons, so such a state isn't ruled out. That near the valence-band top, and at so high a charge, (+4/+3) and (+3/+2) may not lie in the gap at all, given the error of the correction for the cell's size.", "The charge +3 is stable by only 0.10 eV, which is within this method's error, so it may not be stable at all."]}, "run_times": {"this_property": ["Our DFT code, r²SCAN single point (8 atoms, 75 k-points): 7 s on 4 vCPUs (AMD EPYC).", "Our DFT code, HSE06 single point with band energies (8 atoms, 75 k-points, bands at 3 k-points): 36 s on 16 vCPUs (AMD EPYC).", "Our DFT code, r²SCAN single point with band energies (8 atoms, 5×5×5 k-mesh, bands at 4 k-points): 8 s on 4 vCPUs (AMD EPYC).", "Our DFT code, r²SCAN DFPT Γ-point phonons, permittivity and Born charges with their ground state (8 atoms, 5×5×5 k-mesh, further k-points of its own for the field's response): 20 s on 16 vCPUs (AMD EPYC).", "pydefect, finite-size charge corrections, 32 runs: 2 to 3 s each on 4 vCPUs, summing to 66 s.", "Its runs, timed or not, include those on the perfect crystal, and the semilocal search for the defect's structures."]}}